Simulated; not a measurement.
{"formula": "In2TeSe", "space_group": "P-6m2", "property": "infrared spectrum", "method": {"name": "r²SCAN+rVV10, from the harmonic vibrations at Γ and the Born charges, with the response to a field in r²SCAN", "program": "dft", "known_error": "In our tests of r²SCAN on 200 measured infrared and Raman lines of 41 crystals, half of the frequencies were within 1.6% and nine in ten within 7%, soft ones worst, but no intensity was compared with a measurement."}, "notes": ["By symmetry, the optical modes are 4A1′ + 4E″, seen in Raman spectra alone; 3A2″, seen in infrared spectra alone; and 3E′, seen in both Raman and infrared spectra.", "Only a few kinds of bond are examined in naming a mode's motion, so it may also stretch others.", "The lines are at their harmonic, transverse frequencies. Stability away from Γ wasn't calculated. Intensities are areas, averaged over directions and for a mole of the formula as it's written. A relative one has the largest as 100, and is null where symmetry forbids the line. Brackets give the direction of the field that is absorbed. Only the main shares of the kinetic energy are given.", "The values leave out spin–orbit coupling."], "caution": "Some of these results are doubtful; see the notes after them.", "values": {"infrared_active_lines": 6, "strongest_line_cm-1": 168, "its_intensity_km_per_mol": 249, "total_intensity_km_per_mol": 471, "highest_polar_longitudinal_frequency_cm-1": 191, "lines": [{"frequency_cm-1": 18, "symmetry": "E′ (⊥ c)", "relative_intensity": 0, "raman_active": true, "kinetic_energy": "In 55%, Te 23%, Se 22%"}, {"frequency_cm-1": 30, "symmetry": "A2″ (∥ c)", "relative_intensity": 0, "raman_active": false, "kinetic_energy": "In 56%, Te 23%, Se 21%"}, {"frequency_cm-1": 33, "symmetry": "E″", "relative_intensity": null, "raman_active": true, "kinetic_energy": "In 50%, Te 47%"}, {"frequency_cm-1": 38, "symmetry": "E″", "relative_intensity": null, "raman_active": true, "kinetic_energy": "In 62%, Se 33%"}, {"frequency_cm-1": 91, "symmetry": "A1′", "relative_intensity": null, "raman_active": true, "kinetic_energy": "Te 81%, In 17%"}, {"frequency_cm-1": 107, "symmetry": "A1′", "relative_intensity": null, "raman_active": true, "kinetic_energy": "Se 71%, In 26%"}, {"frequency_cm-1": 145, "symmetry": "E″", "relative_intensity": null, "raman_active": true, "kinetic_energy": "In 51%, Te 49%", "motion": "stretches In–Te"}, {"frequency_cm-1": 149, "symmetry": "E′ (⊥ c)", "relative_intensity": 71, "raman_active": true, "kinetic_energy": "In 52%, Te 48%", "motion": "stretches In–Te"}, {"frequency_cm-1": 164, "symmetry": "E″", "relative_intensity": null, "raman_active": true, "kinetic_energy": "Se 63%, In 37%", "motion": "stretches In–Se"}, {"frequency_cm-1": 168, "symmetry": "E′ (⊥ c)", "relative_intensity": 100, "raman_active": true, "kinetic_energy": "Se 60%, In 40%", "motion": "stretches In–Se"}, {"frequency_cm-1": 169, "symmetry": "A2″ (∥ c)", "relative_intensity": 14, "raman_active": false, "kinetic_energy": "In 51%, Te 41%", "motion": "stretches In–Te"}, {"frequency_cm-1": 179, "symmetry": "A2″ (∥ c)", "relative_intensity": 4, "raman_active": false, "kinetic_energy": "Se 53%, In 41%", "motion": "stretches In–Se"}, {"frequency_cm-1": 213, "symmetry": "A1′", "relative_intensity": null, "raman_active": true, "kinetic_energy": "In 74%, Se 26%", "motion": "stretches In–Se"}, {"frequency_cm-1": 215, "symmetry": "A1′", "relative_intensity": null, "raman_active": true, "kinetic_energy": "In 84%, Te 16%", "motion": "stretches In–Te"}]}, "structure": {"cell": {"a": 4.169, "c": 17.249}, "sites": [["In", "2g", 0, 0, 0.0803], ["In", "2h", "1/3", "2/3", 0.419], ["Te", "2i", "2/3", "1/3", 0.1647], ["Se", "2g", 0, 0, 0.3504]], "relaxed_in": "r²SCAN+rVV10", "starting_structure": "a calculated one, made by putting other elements into a structure from the Materials Project or the Crystallography Open Database and relaxing it with the learned potential PET-OMat"}, "ground_state": {"method": "r²SCAN+rVV10", "program": "dft", "energy_above_hull_meV_per_atom": 19, "magnetic_order": "none"}, "notes_on_the_results": {"notes": ["The Born charges, as means over directions and each element's atoms, are 1.96 for In, −1.87 for Te and −2.04 for Se. A line's dipole needn't follow from the mean Born charges, since their principal values run from 1.03 to 2.53 for In, from −2.24 to −1.14 for Te and from −2.51 to −1.08 for Se.", "The lowest vibration at Γ, at 18 cm⁻¹, is too near zero to tell whether the crystal would distort.", "The remaining notes are on the crystal's structure and ground state.", "In r²SCAN+rVV10, a gap as narrow as this crystal's is often half the real one, or less."]}, "run_times": {"this_property": ["r²SCAN+rVV10 finite-difference Γ-point phonons with their ground state (8 atoms, 243 k-points): 61 s on 16 vCPUs (AMD EPYC).", "r²SCAN DFPT permittivity and Born charges with their ground state (8 atoms, 243 k-points, further k-points of its own for the field's response): 10 min on 4 vCPUs (AMD EPYC 7R43).", "Together these used 57 vCPU-minutes."]}}